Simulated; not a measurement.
{"formula": "Bi2InS4F", "space_group": "C2/m", "property": "relaxed structure and formation energy", "method": {"name": "r²SCAN+rVV10", "program": "dft"}, "notes": ["The values with spin–orbit coupling rest on a further run, with no atom moved. All the others leave it out. In our tests on four compounds of Pb, formation energies lay 0.12 eV per atom below measured enthalpies on average without the coupling, and 0.03 below with it.", "The hull is built from a list of measured and predicted phases of these elements, in the same method. Most of those were relaxed by a learned potential and then loosely by DFT, which in a few left the potential's cell as it was.", "Without spin–orbit coupling, which lowers free atoms of Tl, Pb, Bi and Po, the cohesive energy is too high.", "A label such as S1 counts that element's sites, in the structure's order.", "Our list of phases has no other structure of this formula, so none was compared.", "Without spin–orbit coupling, the gap in r²SCAN+rVV10 of a compound of Pb, Bi or Po can be far wider than the real one, as it is in PbTe and Bi₂Te₃.", "With spin–orbit coupling a gap in r²SCAN+rVV10 is usually too narrow, so it needn't be nearer the real one than the gap without."], "caution": "Some of these results are doubtful; see the notes after them.", "values": {"formation_energy_eV_per_atom": -0.864, "energy_above_hull_meV_per_atom": 65, "cohesive_energy_eV_per_atom": 3.48, "band_gap_eV": 1.42, "gap_is_direct": false, "least_direct_gap_eV": 1.64, "density_g_per_cm3": 6.6, "volume_Å3_per_atom": 21.37, "magnetic_order": "none", "formation_energy_with_spin_orbit_eV_per_atom": -0.778, "band_gap_with_spin_orbit_eV": 1.2, "least_direct_gap_with_spin_orbit_eV": 1.43, "dimensions_of_bonding": 3, "is_polar": false, "nearest_neighbours_Å": {"In–S": 2.52, "Bi–S": 2.69, "Bi–F": 2.8}, "neighbours": {"Bi": "6 S at 2.69 to 3.14 Å and 2 F at 2.80 Å", "In": "6 S (2 at 2.52 and 4 at 2.63 Å) [InS₆ octahedron, angles 86 to 94°]", "S1": "1 In at 2.52 Å and 3 Bi (2 at 2.69 and 1 at 3.14 Å)", "S2": "2 In at 2.63 Å and 3 Bi (1 at 2.77 and 2 at 3.06 Å)", "F": "4 Bi at 2.80 Å"}, "shortest_distances_of_other_pairs_Å": {"Bi–Bi": 3.86, "In–In": 3.86, "Bi–In": 3.95}, "lowest_mixture_of_other_formulas": [{"formula": "BiInS3", "space_group": "Pnma", "share_of_atoms": 0.625, "formation_energy_eV_per_atom": -0.623, "structure_is_by_analogy": true}, {"formula": "Bi2S3", "space_group": "Pnma", "share_of_atoms": 0.208, "formation_energy_eV_per_atom": -0.454, "structure_is_from": "the Materials Project"}, {"formula": "BiF3", "space_group": "Pnma", "share_of_atoms": 0.167, "formation_energy_eV_per_atom": -2.671, "structure_is_from": "the Materials Project"}], "energy_above_that_mixture_meV_per_atom": 65}, "structure": {"cell": {"a": 11.961, "b": 3.856, "c": 8.385, "beta": 117.86}, "sites": [["Bi", "4i", 0.1805, 0, 0.7038], ["In", "2a", 0, 0, 0], ["S", "4i", 0.1719, 0, 0.3233], ["S", "4i", 0.3728, 0, 0.0563], ["F", "2d", 0, 0.5, 0.5]], "relaxed_in": "r²SCAN+rVV10", "before_relaxation": {"source": "a calculated one from the Open Quantum Materials Database", "space_group": "C2/m", "cell": {"a": 12.145, "b": 3.88, "c": 8.436, "beta": 118.09}, "sites": [["Bi", "4i", 0.1821, 0, 0.7057], ["In", "2a", 0, 0, 0], ["S", "4i", 0.173, 0, 0.3234], ["S", "4i", 0.3727, 0, 0.0565], ["F", "2d", 0, 0.5, 0.5]]}}, "notes_on_the_results": {"notes": ["A learned potential took the relaxation's first steps, and DFT finished it. Its relaxation looked for no distortion of lower symmetry, except any that an order of spins or orbitals brings. A separate calculation of its harmonic phonons, in the same method, gave an imaginary mode. That may mean that the crystal would distort at 0 K. These values are for the structure as given.", "Through its 6 S and 2 F, Bi shares faces with 2 Bi, edges with 5 Bi and 3 In, and corners with 2 Bi and 3 In. Through its 6 S, In shares edges with 6 Bi and 2 In, and corners with 6 Bi.", "The formation energy is relative to rhombohedral Bi, fcc In, orthorhombic S₈ and F₂ molecules.", "No moments survive from a start with parallel spins.", "The band gap is indirect, from a point near k = (0, 0.26, 0.47) to the zone-boundary point k = (1, 0, 0). The least direct gap lies at the zone-boundary point k = (1, 0, 0). Here k is in the reciprocal axes of the conventional cell."], "on_the_method": {"known_error": "On compounds with a large volume per atom in our tests, it missed measured formation enthalpies by 0.06 eV per atom and volumes by 1.7% on average. Its competing phases and elements may have used any of our builds. Put on one zero, their energies agreed within 0.13 meV per atom in nine of ten, but about one magnetic run in fifty ended in another state."}}, "run_times": {"relaxation_and_ground_state": ["The learned potential PET-MAD, first guess at the structure, which DFT may not use (8 atoms): 10 s on 4 vCPUs (AMD EPYC).", "r²SCAN+rVV10 single point, 2 runs (8 atoms): 4 s (36 k-points) and 8 s (60 k-points, spin-polarised) on 4 vCPUs (AMD EPYC).", "r²SCAN+rVV10 relaxation (8 atoms, 60 k-points, 10 steps): 20 s on 4 vCPUs (AMD EPYC).", "r²SCAN+rVV10 relaxation (8 atoms, 240 k-points, 6 steps): 16 s on 16 vCPUs (AMD EPYC).", "r²SCAN+rVV10 single point with band energies (8 atoms, 60 k-points, bands at 103 k-points): 6 s on 16 vCPUs (AMD EPYC).", "r²SCAN+rVV10 single point with band energies, 3 runs (8 atoms, 60 k-points): from 6 s (bands at 30 k-points) to 10 s (bands at 34 k-points) on 4 vCPUs (AMD EPYC), summing to 25 s.", "r²SCAN+rVV10+SOC single point with band energies, 2 runs (8 atoms, 36 k-points): 9 s (bands at 13 k-points) and 12 s (with a search for the band edges over many further k-points) on 16 vCPUs (AMD EPYC).", "Together these used 16 vCPU-minutes."]}}